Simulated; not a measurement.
{"formula": "Ba2PdGe2", "space_group": "C2/m", "property": "Bader charges", "method": {"name": "r²SCAN, with Bader's analysis of the density", "program": "our DFT code", "known_error": "In our tests on over 100 crystals, our DFT code's and VASP's mean charges of an element differed by 0.01 e in the median, and by about 0.3 e at most, in perchlorates, where our DFT code's match a calculation with all the electrons."}, "notes": ["Sites are numbered by element in the order of the structure's list, and are given only where an element's atoms differ by 0.05 e or more.", "A Bader charge is not an oxidation state: in a salt it's usually smaller, and in an alloy it also counts how the atoms share the space.", "Our own script averages the atoms' charges, and gives any maximum of the density on a bond between two like atoms of a non-metal or metalloid to those atoms.", "Electrons between the atoms, as in an electride, count as an atom's unless the density has a maximum there."], "values": {"mean_charges_e": {"Ba": 1.21, "Pd": -0.8, "Ge": -0.81}, "charges_of_unlike_sites_e": {"Ba1": 1.15, "Ba2": 1.28, "Ge1": -0.59, "Ge2": -1.03}, "mean_basin_volumes_Å3": {"Ba": 29.1, "Pd": 27.1, "Ge": 30.0}}, "structure": {"cell": {"a": 12.124, "b": 4.617, "c": 11.488, "beta": 115.34}, "sites": [["Ba", "4i", 0.107, 0, 0.3952], ["Ba", "4i", 0.2816, 0, 0.8479], ["Pd", "4i", 0.445, 0, 0.1821], ["Ge", "4i", 0.0402, 0, 0.9201], ["Ge", "4i", 0.4071, 0, 0.3917]], "relaxed_in": "r²SCAN", "starting_structure": "a calculated one from the Open Quantum Materials Database"}, "ground_state": {"method": "r²SCAN", "program": "our DFT code", "energy_above_hull_meV_per_atom": 81, "magnetic_order": "none"}, "run_times": {"this_property": ["Our DFT code, r²SCAN single point with Bader charges (10 atoms, 384 k-points): 33 s on 16 vCPUs (Intel Xeon)."]}}